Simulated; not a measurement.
{"formula": "CaNi2Si2", "space_group": "I4/mmm", "property": "electron–phonon coupling and superconductivity", "method": {"name": "Harmonic phonons and their coupling to the electrons by linear response in r²SCAN, without spin–orbit coupling, and then the isotropic Eliashberg equations, with an assumed μ* of 0.13, the conventional value (arXiv:cond-mat/9604124), which we take at the phonons' root mean square energy", "program": "dft", "known_error": "In our tests on 39 superconductors it gave 0.3 to 5.5 times the measured transition temperature, and typically 1.3 times, on 20 its λ was typically 1.5 times the value inferred from experiment, and a few metals that hardly superconduct, or don't, got transitions of up to 12 K."}, "notes": ["The mesh of phonons stands for a supercell 11 Å wide. The electrons' smearing of 0.4 eV, with which the phonons were calculated, can hide a weak charge-density wave. For the sums over the Fermi surface, the phonons and their coupling were interpolated onto a much denser mesh.", "A transition temperature of zero means that none was found down to 0.1 K."], "structure": {"cell": {"a": 3.96, "c": 9.65}, "sites": [["Ca", "2a", 0, 0, 0], ["Ni", "4d", 0, 0.5, 0.25], ["Si", "4e", 0, 0, 0.369]], "relaxed_in": "r²SCAN", "starting_structure": "a calculated one from the Materials Project"}, "values": {"electron_phonon_coupling_lambda": 0.34, "lambda_by_the_element_that_moves": {"Ca": 0.04, "Ni": 0.18, "Si": 0.12}, "three_lowest_branches_share_of_lambda_percent": 43, "most_strongly_coupled_share_of_the_zone_that_gives_half_of_lambda_percent": 42, "superconducting_temperature_K": 0.0, "superconducting_temperature_at_other_mu_star_K": {"0.10": 0.27, "0.16": 0}, "superconducting_temperature_anisotropic_K": 0.0, "sommerfeld_coefficient_with_phonon_enhancement_mJ_per_K2_per_mol_of_formula_units": 8.5, "states_of_both_spins_at_fermi_level_per_eV_per_atom": 0.54, "plasma_energy_eV": 5.5, "root_mean_square_fermi_speed_1e6_m_per_s": 0.57, "coupling_weighted_logarithmic_mean_phonon_energy_meV": 21, "coupling_weighted_root_mean_square_phonon_energy_meV": 26, "lambda_times_mean_square_phonon_energy_meV2": 230, "phonon_energy_below_which_half_of_lambda_lies_meV": 19, "highest_phonon_energy_meV": 44}, "ground_state": {"method": "r²SCAN", "program": "dft", "energy_above_hull_meV_per_atom": 0, "magnetic_order": "none"}, "notes_on_the_results": {"notes": ["With an eighth of the points on the mesh for the Fermi surface, λ comes out 3% lower. The full mesh's density of states is within 3% of the converged one. The phonons' own mesh wasn't refined. At q = (0.5, 0, 0.5) in the reciprocal axes of the cell that is given, where a distortion would double the primitive cell, the phonons are merely interpolated, so an instability there could be missed."]}, "run_times": {"this_property": ["r²SCAN single point, 2 runs (5 atoms): 4 s (128 k-points) and 8 s (1,125 k-points) on 4 vCPUs (AMD EPYC).", "r²SCAN relaxation (5 atoms, 512 k-points, 4 steps): 8 s on 4 vCPUs (AMD EPYC).", "r²SCAN DFPT electron–phonon coupling with its ground state, Boltzmann resistivity and Eliashberg equations (5 atoms, 432 k-points, 16-point q-mesh, 8,192-point fine k- and q-mesh): 36 min on 16 vCPUs (AMD EPYC).", "Together these used 9.5 vCPU-hours."]}}